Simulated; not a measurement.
{"material": "amorphous In₅₅Sn₂₉Ga₉Zn₇ oxide", "family": "amorphous oxide semiconductors", "design": {"base": "In", "second": "Zn", "second_percent": 7, "third": "Ga", "third_percent": 9, "fourth": "Sn", "fourth_percent": 29}, "nominal_atomic_percent": {"Ga": 3.45, "In": 21.07, "O": 61.69, "Sn": 11.11, "Zn": 2.68}, "method": "One cell of this glass, which learned potentials quenched from the melt and DFT then relaxed. One cell's values scatter about the glass's. Springs kept the hot anions from pairing. So fast a quench leaves more disorder than a real glass has, and the composition may really crystallise or unmix. VASP then calculated the cells in r²SCAN+rVV10 at one k-point, without spin. A cell counts as relaxed if no force is over 0.15 eV/Å. A learned potential proposes how the ions follow a strain or a field, and directions in which it slides are pinned. That can leave one cell's modulus a fifth too high. The moduli are Voigt's averages, an upper bound. Neighbours are counted within 1.32 times the cation's usual distance to its three nearest anions, and their means are over the cations. The mean bond length averages each kind of bond's median. The formation energy is from the elements' crystals and molecules, whose runs had their own cutoff and k-meshes, with no correction. The electrons' responses are plain r²SCAN's. The spectrum is of independent electrons on a finer mesh, with the empty bands raised by HSE06's shift. Tauc's line is fitted where α is 30,000 to 200,000 per cm, and no gap is given where it ends well below the cells' lowest transitions. The index is at 633 nm, from ε∞ in a finite field, with that spectrum's dispersion.", "check_against_measurements": {"summary": "Against measurements on dense films and bulk glasses of oxides and oxynitrides, this method's mean error, and its root-mean-square error in a change, were: density 1% low and 5% (45 cases); Young's modulus 18% low and 21% (29 cases); index 1% high and 3% (34 cases); dielectric constant κ 3% low and 37% (76 cases); Tauc gap 13% low and 23% (31 cases, and 1 with no value). Over amorphous materials of all sorts, they were 1% high and 2% for 50 bond lengths, and 1% high and 13% for 53 coordination numbers. No formation energy or thermal conductivity was compared.", "properties": {"density": {"bar": "met", "least_change_taken_as_resolved": "12%"}, "Young's modulus": {"bar": "missed, with an error in a change of 21% (23% among films), against a bar of 11% and 64% for predicting no change", "least_change_taken_as_resolved": "26%"}, "refractive index": {"bar": "missed, with an error in a change of 4.1% among films, against a bar of 3.5% and 19% for predicting no change", "least_change_taken_as_resolved": "7%"}, "dielectric constant κ": {"bar": "missed, with an error in a change of 37% (45% among films), against a bar of 15% and 90% for predicting no change", "least_change_taken_as_resolved": "57%"}, "mean bond length": {"bar": "missed, with an error in a change of 2.7% among films, against a bar of 2% and 22% for predicting no change", "least_change_taken_as_resolved": "4%"}, "mean coordination number": {"bar": "missed, with an error in a change of 13% (15% among films), against a bar of 10% and 69% for predicting no change", "least_change_taken_as_resolved": "17%"}}}, "atoms_in_the_cell": {"Ga": 4, "In": 22, "O": 63, "Sn": 11, "Zn": 2}, "density_g_per_cm3": 6.491, "youngs_modulus_gpa": 99.762, "mean_coordination": 5.385, "mean_bond_length_angstrom": 2.091, "formation_energy_ev_per_atom": -1.808, "bulk_modulus_gpa": 96.08, "shear_modulus_gpa": 37.591, "failures": [], "structure_from_the_learned_potential": {"cubic_cell_side_angstrom": 11.094, "positions_angstrom": {"Ga": [[0.361, 4.578, 5.761], [2.22, 0.841, 5.458], [7.166, 0.772, 5.364], [2.592, 5.663, 0.107]], "In": [[4.744, 2.859, 0.768], [10.391, 9.845, 2.799], [10.155, 7.752, 5.606], [3.683, 8.567, 4.919], [3.301, 2.524, 8.308], [1.795, 6.759, 7.81], [7.829, 4.081, 3.015], [6.202, 3.698, 8.762], [1.253, 6.869, 2.997], [6.84, 9.299, 3.848], [0.137, 4.147, 8.934], [4.795, 7.308, 8.962], [1.484, 8.913, 0.153], [7.715, 8.917, 0.034], [0.979, 0.975, 9.95], [4.998, 0.049, 10.131], [8.138, 6.303, 8.364], [8.673, 0.983, 9.344], [2.685, 11.037, 2.009], [6.241, 5.851, 0.573], [7.094, 9.347, 7.747], [4.176, 5.441, 3.147]], "O": [[1.118, 9.03, 2.322], [3.28, 7.97, 7.034], [6.255, 7.342, 7.543], [2.035, 1.034, 3.671], [7.112, 10.59, 9.596], [7.29, 4.808, 6.976], [9.094, 4.571, 1.202], [2.228, 4.973, 2.169], [2.752, 7.386, 0.947], [1.704, 2.85, 9.438], [2.964, 0.46, 8.955], [8.855, 8.66, 3.791], [8.023, 1.741, 0.054], [2.946, 2.03, 1.37], [1.489, 9.12, 8.981], [6.931, 0.267, 3.616], [6.509, 2.485, 5.565], [3.015, 6.463, 9.449], [10.1, 0.423, 3.983], [8.173, 6.986, 0.777], [3.14, 10.355, 5.908], [10.345, 2.407, 10.044], [3.805, 3.418, 3.764], [1.088, 10.958, 0.556], [6.615, 10.266, 5.987], [5.559, 0.908, 0.974], [9.554, 5.373, 9.525], [5.323, 6.849, 2.193], [0.859, 3.268, 4.57], [7.793, 2.504, 8.261], [10.927, 7.373, 7.625], [5.671, 7.878, 10.795], [5.236, 5.194, 5.009], [6.535, 5.511, 9.63], [8.411, 7.121, 6.389], [6.09, 4.123, 1.884], [3.436, 1.968, 6.269], [10.547, 6.791, 2.048], [9.074, 3.62, 4.621], [10.706, 8.095, 10.63], [4.229, 4.802, 0.163], [0.149, 6.16, 4.822], [10.223, 3.901, 7.048], [7.641, 5.966, 3.841], [0.127, 2.556, 2.01], [0.804, 5.32, 10.724], [10.385, 10.906, 9.264], [0.842, 0.73, 6.668], [2.926, 6.844, 4.149], [3.94, 9.569, 3.031], [8.796, 1.165, 6.22], [9.39, 9.65, 7.083], [0.194, 9.342, 4.997], [3.643, 9.965, 0.294], [4.571, 3.986, 7.512], [4.972, 2.232, 9.725], [6.447, 9.471, 1.713], [4.83, 9.564, 8.633], [1.492, 4.813, 7.261], [5.7, 7.941, 4.826], [8.906, 10.343, 1.235], [8.425, 8.296, 9.168], [8.528, 2.143, 2.454]], "Sn": [[4.573, 8.518, 1.383], [10.091, 6.182, 0.203], [4.686, 3.371, 5.582], [10.372, 10.936, 5.873], [9.653, 2.727, 0.802], [1.951, 3.012, 2.854], [2.992, 9.865, 7.841], [10.419, 8.94, 8.782], [6.718, 6.382, 5.619], [7.409, 0.577, 1.68], [8.451, 3.208, 6.46]], "Zn": [[10.291, 2.312, 3.792], [8.756, 7.023, 2.737]]}}, "structure_relaxed_by_dft": {"cubic_cell_side_angstrom": 11.033, "positions_angstrom": {"Ga": [[0.394, 4.468, 5.765], [2.217, 0.894, 5.382], [7.119, 0.787, 5.292], [2.592, 5.612, 0.089]], "In": [[4.698, 2.879, 0.706], [10.376, 9.946, 2.467], [10.117, 7.7, 5.572], [3.599, 8.535, 4.861], [3.225, 2.58, 8.266], [1.714, 6.713, 7.718], [7.73, 4.079, 3.07], [6.215, 3.646, 8.723], [1.221, 6.718, 3.025], [6.868, 9.218, 3.832], [0.144, 4.1, 8.938], [4.692, 7.31, 8.898], [1.513, 8.822, 0.203], [7.644, 8.891, 11.022], [0.989, 0.995, 10.104], [4.927, 0.05, 9.995], [8.161, 6.268, 8.3], [8.622, 0.937, 9.325], [2.93, 0.063, 1.934], [6.326, 5.791, 0.567], [7.097, 9.25, 7.656], [4.215, 5.388, 3.08]], "O": [[0.943, 8.716, 2.324], [3.175, 7.943, 6.951], [6.177, 7.261, 7.525], [2.126, 1.045, 3.577], [7.03, 10.513, 9.532], [7.341, 4.819, 6.904], [8.75, 4.551, 1.104], [2.254, 4.926, 2.099], [2.813, 7.322, 0.934], [1.708, 2.855, 9.524], [2.876, 0.479, 8.928], [8.946, 8.717, 3.728], [7.791, 1.799, 0.015], [2.847, 2.087, 1.22], [1.45, 9.054, 8.942], [6.823, 0.25, 3.566], [6.499, 2.525, 5.442], [2.93, 6.435, 9.37], [10.29, 0.349, 3.92], [8.178, 7.037, 0.82], [3.18, 10.363, 5.833], [10.24, 2.375, 10.042], [3.763, 3.38, 3.736], [1.057, 10.848, 0.775], [6.62, 10.213, 5.935], [5.349, 0.882, 1.01], [9.501, 5.291, 9.503], [5.389, 6.809, 2.163], [0.891, 3.179, 4.557], [7.732, 2.378, 8.127], [10.742, 7.253, 7.667], [5.663, 7.821, 10.695], [5.226, 5.17, 4.967], [6.634, 5.418, 9.6], [8.288, 7.325, 6.357], [5.972, 4.103, 1.958], [3.423, 1.99, 6.256], [10.462, 6.317, 2.147], [9.104, 3.672, 4.573], [10.646, 8.04, 10.652], [4.269, 4.806, 0.071], [0.224, 6.105, 4.913], [10.19, 3.828, 7.055], [7.636, 5.99, 3.882], [0.042, 2.628, 1.973], [0.791, 5.288, 10.686], [10.36, 10.83, 9.413], [0.866, 0.805, 6.638], [2.955, 6.769, 4.086], [3.901, 9.501, 2.963], [8.818, 1.2, 5.967], [9.311, 9.782, 7.193], [0.427, 9.216, 5.419], [3.612, 9.88, 0.236], [4.59, 3.984, 7.478], [4.935, 2.205, 9.64], [6.426, 9.454, 1.68], [4.729, 9.522, 8.524], [1.548, 4.708, 7.262], [5.637, 7.937, 4.8], [8.822, 10.418, 1.092], [8.391, 8.233, 9.131], [8.408, 2.098, 2.469]], "Sn": [[4.577, 8.436, 1.346], [10.016, 6.13, 0.226], [4.658, 3.37, 5.544], [10.382, 10.852, 5.849], [9.453, 2.744, 0.804], [1.908, 3.004, 2.793], [2.883, 9.855, 7.742], [10.368, 8.904, 8.785], [6.648, 6.393, 5.617], [7.241, 0.582, 1.637], [8.436, 3.187, 6.388]], "Zn": [[10.199, 2.256, 3.771], [8.781, 7.022, 2.765]]}}, "run_times": ["melt and quench on the learned potential PET-MAD-S 1.6 (with VASP's single points, to correct its pressure), 6 runs (97 to 102 atoms): 3,171 to 5,907 s each on 16 vCPUs (AMD EPYC, Intel Xeon).", "r²SCAN+rVV10 relaxation in VASP, 6 runs (97 to 102 atoms): 669 to 5,286 s each on 16 vCPUs (AMD EPYC, Intel Xeon).", "r²SCAN response to a field in VASP, 4 runs (97 to 99 atoms): 2,512 to 4,645 s each on 16 vCPUs (AMD EPYC, Intel Xeon).", "r²SCAN+rVV10 force constants in VASP, 4 runs (97 to 99 atoms): 1,331 to 2,471 s each on 16 vCPUs (AMD EPYC).", "r²SCAN+rVV10 elastic constants in VASP, 6 runs (97 to 102 atoms): 2,803 to 4,824 s each on 16 vCPUs (AMD EPYC).", "HSE06 levels in VASP, 4 runs (97 to 99 atoms): 228 to 584 s each on 16 vCPUs (AMD EPYC, Intel Xeon).", "r²SCAN optical spectrum in VASP, 4 runs (97 to 99 atoms): 1,263 to 2,470 s each on 16 vCPUs (AMD EPYC, Intel Xeon)."]}